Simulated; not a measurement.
{"formula": "V3Ru3Rh2", "space_group": "Pmmm", "property": "optical response and colour of a metal", "method": {"name": "r²SCAN", "program": "dft", "known_error": "In our tests on 21 metals, its reflectance near 633 nm missed the measured one by 4 percentage points in the median, but by 19 to 28 in copper, TiN and AuAl₂, and in an earlier test by 38 in VN."}, "notes": ["The spectrum is that of independent particles, without local fields or spin–orbit coupling. The free electrons' damping isn't calculated, but taken as 0.1 eV. The transitions between bands are smeared by 0.1 eV, and their lifetimes, which would smooth peaks and dips, are left out.", "A reflectance is a flat surface's at normal incidence, and the colour is that of its mirror reflection in daylight. They and ε are means over polarisations. The film is free-standing and has that mean ε, and the sunlight is AM1.5G. The sphere is far smaller than the wavelength, and a value for a range is a mean over photon energy.", "These are the figures of the magnetic order that is given, and can change much with that order. The plasma energy and colour can be far off if the moments are false.", "The lowest plasmon is taken as the first energy at which ε₁ rises through zero with an ε₂ under 2, or under 5 if that zero is sharp. The strongest peak of energy loss can lie far higher. Over 8 eV ε₁ often grazes zero, so the plasmon can be many eV wide, and another zero could have counted. Its energy hasn't been tested against measurement."], "caution": "The crystal's structure or ground state is in some doubt; see the notes after the results.", "structure": {"cell": {"a": 3.628, "b": 3.813, "c": 7.815}, "sites": [["V", "1a", 0, 0, 0], ["V", "2r", 0, 0.5, 0.2662], ["Ru", "1c", 0, 0, 0.5], ["Ru", "1f", 0.5, 0.5, 0], ["Ru", "1h", 0.5, 0.5, 0.5], ["Rh", "2s", 0.5, 0, 0.2502]], "relaxed_in": "r²SCAN", "starting_structure": "a calculated one from the Alexandria database"}, "values": {"unscreened_plasma_energy_of_free_electrons_eV": 5.53, "least_unscreened_plasma_energy_over_polarisations_eV": 5.02, "polarisation_of_plasmon_and_onset": "along b", "lowest_plasmon_eV": 9.98, "interband_onset_eV": null, "reflectance_percent": {"450 nm": 69, "550 nm": 67, "633 nm": 66, "650 nm": 66}, "permittivity_at_633_nm": {"ε1": 0.47, "ε2": 47}, "interband_ε2": {"0.5 eV": 111, "0.75 eV": 68, "1 eV": 53, "1.25 eV": 47, "1.5 eV": 42, "2 eV": 46, "3 eV": 29, "5 eV": 8.5}, "colour_CIELAB": {"L*": 86, "a*": 0, "b*": -2, "C*": 2}, "sunlight_absorbed_by_an_opaque_piece_percent": 31, "daylight_through_a_10_nm_film_percent": 8, "width_of_hyperbolic_range_eV": 0.0, "absorption_of_a_small_sphere_in_water_um2_per_um3": {"400 to 700 nm": 6.5, "700 to 1350 nm": 3.0}, "mean_interband_ε2_from_800_to_2500_nm": 60}, "ground_state": {"method": "r²SCAN", "program": "dft", "energy_above_hull_meV_per_atom": 95, "magnetic_order": "ferromagnetic", "kind_of_order_is_decided_in_this_method": false}, "notes_on_the_results": {"notes": ["The free electrons' plasma energy is 5.53 eV (5.6 along a, 5.9 along b and 5.0 along c). The plasmon is given for light polarised along b, where the crystal conducts best. That polarisation's ε₁ first rises through zero at 1.50 eV, but with an ε₂ of 43 that is too damped to count as a plasmon. The lowest zero that is sharp, or has little loss, is the plasmon at 9.98 eV.", "For light polarised along b, the ε₂ of the transitions between bands is already over 1 at 0.3 eV, the lowest energy that is looked at, so no onset is given. A clear window, in which it stays under 1 just above the plasmon, is looked for only where the plasmon lies under 5 eV.", "At 633 nm, by axis, ε is 2.6 + 49i along a, −0.18 + 44i along b and −1.0 + 48i along c.", "The absorption of a small sphere of it in water has no strong, clear peak between 0.5 and 5 eV, but rises to 43 μm² per μm³ by 5 eV. The sphere's plasmon needs ε₁ near −3.5 and a small ε₂.", "From 1.27 eV to 1.50 eV, ε₁ is negative for one polarisation and positive for another, and that is the widest of several such stretches. But to count as hyperbolic it has to be larger in size than ε₂ in both, and no such range is 0.05 eV wide. Within that stretch it comes nearest at 1.39 eV, where ε is 5.3 + 41i along a, −4.5 + 45i along b and −6.1 + 46i along c.", "The remaining notes are on the crystal's structure and ground state.", "The magnetic order is undecided, since the lowest states are too close to rank with confidence. DFT often gives a metal weak moments that the real one lacks, so this one's may not be real."]}, "run_times": {"this_property": ["r²SCAN single point with independent-particle optics (8 atoms, 784 k-points, 196-point k-mesh for the optics, 138 bands, k·p interpolation between the k-points, spin-polarised): 63 s on 16 vCPUs (AMD EPYC)."]}}